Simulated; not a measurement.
{"formula": "CdAl4Sb4S", "space_group": "R3m", "property": "point defect", "of": {"defect": "Li on Cd's site"}, "method": {"name": "r²SCAN+rVV10 supercell at one k-point, searched from several starting structures in PBEsol, corrected for its size, and set against HSE06's band edges", "program": "VASP 6.6.1, with our DFT code for the band edges and the permittivity, and pydefect 0.10.1 for the correction", "known_error": "Twenty-four acceptors' levels were 0.26 eV from measured ones on average, and mostly too deep; formation energies were 0.5 eV off for Schottky and Frenkel pairs, nearly all in halides, and a like calculation of neutral oxygen vacancies was 0.8 eV off."}, "notes": ["Charges from +1 to −1 were calculated, in a supercell of 70 atoms whose images lie 11.4 Å apart. There, at one mean-value k-point, away from Γ, VASP relaxed eight defect structures with PBEsol, and then, with r²SCAN+rVV10, the best at each charge that the defect held. A relaxation stops, often at its first step in the second functional, once it is predicted to gain under 4 meV more in the first or 8 meV in the second, and that gain is counted. One that runs out of steps may have up to 50 meV left. The size correction (after Kumagai and Oba) uses a static permittivity of 11.3.", "Only the nearest neighbours are listed, so longer bonds may be left out.", "The remaining notes are on the crystal's structure and ground state.", "Without spin–orbit coupling, a narrow gap in r²SCAN+rVV10 of a compound of Sb, Te, Hg or Tl can be too wide as well as too narrow.", "With spin–orbit coupling a gap in r²SCAN+rVV10 is usually too narrow, so it needn't be nearer the real one than the gap without."], "values": {"host_band_gap_eV": 1.34, "stable_charges": [0, -1], "transition_levels": [{"charges": "0/-1", "above_valence_band_eV": 0.05, "below_conduction_band_eV": 1.29, "kind": "shallow acceptor"}], "formation_energy_with_fermi_level_at_valence_band_top_eV": {"0": 1.28, "-1": 1.33}, "formation_energy_with_fermi_level_in_mid_gap_eV": 0.66, "growth_for_these_energies": {"favours_the_defect": "most", "chemical_potentials_from_elements_at_0_K_eV": {"Li": -1.8, "Cd": 0.0}, "in_equilibrium_with": ["the phases into which the crystal would decompose, in its place", "elemental Cd", "solid Al₂S₃ from the Materials Project", "solid AlSb from the Materials Project", "solid CdSb from the Materials Project", "solid LiAl₅S₈ from Alexandria"]}}, "structure": {"cell": {"a": 4.325, "c": 52.529}, "sites": [["Cd", "3a", 0, 0, 0], ["Al", "3a", 0, 0, 0.1961], ["Al", "3a", 0, 0, 0.3936], ["Al", "3a", 0, 0, 0.5973], ["Al", "3a", 0, 0, 0.7948], ["Sb", "3a", 0, 0, 0.1452], ["Sb", "3a", 0, 0, 0.5465], ["Sb", "3a", 0, 0, 0.744], ["Sb", "3a", 0, 0, 0.9475], ["S", "3a", 0, 0, 0.3504]], "relaxed_in": "r²SCAN+rVV10", "starting_structure": "a calculated one, made by putting other elements into a structure from the Materials Project or the Crystallography Open Database and relaxing it with the learned potential PET-OMat"}, "ground_state": {"method": "r²SCAN+rVV10", "program": "our DFT code", "energy_above_hull_meV_per_atom": 16, "magnetic_order": "none"}, "notes_on_the_results": {"notes": ["Aligned by the mean electrostatic potential, HSE06's valence-band top lies 0.20 eV below r²SCAN+rVV10's, and its conduction-band bottom 0.18 eV above r²SCAN+rVV10's, whose gap is 0.97 eV with the supercell's settings. These values leave out spin–orbit coupling, which narrows the ground state's gap by 0.20 eV. Unless it is said below, a deep level stays put while those edges move, so its depth changes by that edge's shift.", "The level (0/−1) is shallow: no deeper state of its hole was found by a search that began in PBEsol, and a hydrogen-like model with a calculated band mass of 0.48 free-electron masses binds it by roughly 0.051 eV.", "At a charge of −1, it has 3 S at 2.56 to 2.59 Å and 1 Sb at 2.79 Å, where Cd had 3 S at 2.65 Å and 1 Sb at 2.76 Å, and lies 0.3 Å off the site.", "These energies put the crystal 16 meV per atom above its competing phases of other formulas, which is within the functional's error, so it is taken as level with them, which narrows the chemical potentials' range or fixes them.", "With the Fermi level less than 0.01 eV below the conduction-band bottom its energy is below zero, so it would form until it had pushed the Fermi level back."]}, "run_times": {"this_property": ["Our DFT code, r²SCAN single point, 2 runs (10 atoms): 10 s (49 k-points) and 15 s (169 k-points) on 4 vCPUs (AMD EPYC).", "Our DFT code, r²SCAN single point with band energies, 2 runs (10 atoms, 49 k-points): 8 s (bands at 3 k-points) and 13 s (bands at 28 k-points) on 4 vCPUs (AMD EPYC).", "Our DFT code, HSE06 single point (10 atoms, 64 k-points): 55 s on 16 vCPUs (Intel Xeon).", "Our DFT code, r²SCAN single point with band energies (10 atoms, 100 k-points, bands at 4 k-points): 16 s on 4 vCPUs (Intel Xeon Platinum 8124M).", "Our DFT code, r²SCAN DFPT Γ-point phonons, permittivity and Born charges with their ground state (10 atoms, 100 k-points, 200-point k-mesh for the density and further k-points of its own for the field's response): 5.7 min on 4 vCPUs (Intel Xeon 6975P-C).", "pydefect, finite-size charge corrections, 8 runs: 2 to 5 s each on 4 vCPUs (Intel Xeon), summing to 30 s.", "Its runs, timed or not, include those on the perfect crystal, and any on an element, but not those behind its hull of competing phases."]}}